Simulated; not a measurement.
{"formula": "Ga2O3", "space_group": "C2/m", "property": "point defect", "of": {"defect": "interstitial Mg"}, "method": {"name": "HSE06 supercell at one k-point, with the atoms relaxed from where r²SCAN left them after a search in PBEsol, and corrected for its size, with r²SCAN's changes of energy in a larger supercell of 160 atoms", "program": "VASP 6.6.1, with our DFT code for the band gap and the permittivities, and pydefect 0.10.1 for the correction", "known_error": "This sort of defect wasn't checked systematically, but donors' levels deeper than 0.1 eV were 0.3 eV from measured ones on average, and anion vacancies' 0.5 eV; those tests had no larger supercell and no relaxation in the hybrid. This method failed a later check on impurities of many sorts, though it would have passed without the cases in Ge. It missed 11 of 52 measured levels, and we allowed at most a fifth. With each missed one put at a band edge, it was off by 17% of the gap on average, and a guess of mid-gap by 24%. That leaves out 54 more, which it hadn't settled or hadn't been run for. Of the 33 in hosts other than Ge it missed 2, and was off by 9%, against that guess's 24%."}, "notes": ["Charges from +2 to 0 were calculated, in a supercell of 80 atoms whose images lie 9.5 Å apart. There, at one mean-value k-point, away from Γ, VASP relaxed 21 defect structures with PBEsol, and then, with r²SCAN, the best at each charge that the defect held. A relaxation stops, often at its first step in the second functional, once it is predicted to gain under 4 meV more in the first or 8 meV in the second, and that gain is counted. One that runs out of steps may have up to 50 meV left. The size correction (after Kumagai and Oba) uses a static permittivity of 10.0 to 12.4 by axis.", "The remaining notes are on the crystal's structure and ground state.", "The gap in r²SCAN is typically 20 to 30% too narrow, by our tests."], "caution": "Some of these results are doubtful; see the notes after them.", "values": {"host_band_gap_eV": 4.21, "stable_charges": [2, 1, 0], "further_charges_may_be_stable": true, "transition_levels": [{"charges": "+2/+1", "above_valence_band_eV": 4.09, "below_conduction_band_eV": 0.12, "kind": "shallow donor"}, {"charges": "+1/0", "above_valence_band_eV": 4.18, "below_conduction_band_eV": 0.03, "kind": "shallow donor"}]}, "structure": {"cell": {"a": 12.255, "b": 3.039, "c": 5.808, "beta": 103.81}, "sites": [["Ga", "4i", 0.0905, 0, 0.2948], ["Ga", "4i", 0.3413, 0, 0.1855], ["O", "4i", 0.1642, 0, 0.6092], ["O", "4i", 0.1733, 0, 0.0635], ["O", "4i", 0.4963, 0, 0.7562]], "relaxed_in": "r²SCAN", "starting_structure": "a measured one from the Crystallography Open Database"}, "ground_state": {"method": "r²SCAN", "program": "our DFT code", "energy_above_hull_meV_per_atom": 0, "magnetic_order": "none"}, "notes_on_the_results": {"notes": ["VASP then relaxed the perfect cell and two of the defect's structures in HSE06, on the same lattice. The perfect cell's atoms moved by up to 0.01 Å, which gained 0.03 eV, and the defect's structures were given the same moves beforehand. The valence-band top is the perfect cell's highest level, moved by r²SCAN's step from its k-point to the true top. The gap of 4.21 eV is HSE06's by our DFT code on r²SCAN's structure, plus the 0.03 eV by which relaxing widened it at the cell's k-point.", "With r²SCAN, VASP also relaxed the states that are stable or nearly so in a larger supercell, of 160 atoms whose images lie 12.2 Å apart, and corrected them likewise. That changed their energies by +0.14 eV at +2. HSE06 wasn't run in that cell, and its energies at those charges are given the same changes.", "As the Fermi level rises through the gap, the defect's charge goes from +2 to +1, then 0. (+2/+1) is shallow: no deeper state of its electron was found, and a hydrogen-like model with a calculated band mass of 0.26 free-electron masses binds it by roughly 0.12 eV. (+1/0) is shallow: no deeper state of its electron was found, and a hydrogen-like model with a calculated band mass of 0.26 free-electron masses binds it by roughly 0.03 eV. No negative state was found to be stable in the gap.", "Counting from the valence-band top, the study from r²SCAN's energies, in HSE06's gap of 4.18 eV on r²SCAN's structure, has (+2/+1) shallow, about 0.12 eV from the conduction-band bottom by a hydrogen-like model; (+1/0) shallow, about 0.03 eV from the conduction-band bottom by a hydrogen-like model.", "At a charge of +2, it has 5 O at 1.86 to 2.25 Å, and one Ga atom has moved 2.0 Å away from it.", "In HSE06 some of the charge is in a band at a charge of +1, so that state is left out.", "The defect's own relaxation in HSE06 gained 0.06 eV at +2.", "No run was made at a negative charge, since the search stops where PBEsol shows no level of the defect's own for more electrons, so such a state isn't ruled out.", "These further numbers aren't settled. A state at a charge of +1 isn't counted, since some of the charge is in a band. If it is counted, then by HSE06's own states, at +2 and +1, (+2/+1) lies 0.06 eV inside the conduction band. The energy of so spread an electron depends on the cell. At its one k-point, the perfect crystal's lowest empty level lies 0.88 eV above the conduction-band bottom, and the electron gains up to 0.16 eV by exchange with itself.", "Only its likeliest places were calculated, so a lower one may have been missed. At a charge of +2 it has pushed one Ga so far that it may have taken that atom's site, and left that atom as the interstitial. The two may then cost less apart. Only the nearest neighbours are listed, so longer bonds may be left out.", "A shallow level's depth isn't the hybrid's own, since the model takes its mass and permittivity from the study in r²SCAN. HSE06 often makes so wide a gap too narrow, by a few tenths of an eV or, in the widest, by over 2 eV, so levels may lie further from one edge or both than is given, and one just inside the true gap may be missed.", "The functionals r²SCAN, HSE06 and DD-RSH-CAM agree that this defect can turn positive (a donor level), and that it is stable at a charge of +2, +1 and 0. A level counts here however deep it is, and needn't dope the crystal. Further charges may be stable in each. Of the levels that can be compared, (+2/+1) differs most: r²SCAN, HSE06 and DD-RSH-CAM make it shallow by the same hydrogen-like model, and differ by 1% of the gap. These results aren't independent: each hybrid starts from r²SCAN's structures and spins and tries no other charge, and r²SCAN takes HSE06's band edges.", "Across a series of dopants between the atoms in this crystal, r²SCAN, HSE06 and DD-RSH-CAM mostly agree on the trend of the levels that all three give as values. Among 9 dopants, 30 pairs of those levels have the same charges and lie at least 5% of the gap apart in some functional, and all three put 28 of these pairs in the same order. That leaves out any level that one of them doesn't settle, on which they may agree less. On whether a dopant can turn positive, negative, both or neither anywhere in the gap, they agree for 9 of the 9 whose stable charges all three give."]}, "run_times": {"this_property": ["Our DFT code, r²SCAN single point (10 atoms, 96 k-points): 14 s on 4 vCPUs (Intel Xeon).", "Our DFT code, HSE06 single point with band energies (10 atoms, 72 k-points, bands at 5 k-points): 32 s on 16 vCPUs (Intel Xeon).", "Our DFT code, r²SCAN single point with band energies (10 atoms, 200 k-points, bands at 4 k-points): 5 s on 4 vCPUs (Intel Xeon).", "Our DFT code, r²SCAN DFPT Γ-point phonons, permittivity and Born charges with their ground state (10 atoms, 96 k-points, further k-points of its own for the field's response): 20 s on 16 vCPUs (Intel Xeon).", "pydefect, finite-size charge corrections, 16 runs: 2 to 3 s each on 4 vCPUs (AMD EPYC), summing to 35 s.", "Its runs, timed or not, include those on the perfect crystal, and the semilocal search for the defect's structures."]}}